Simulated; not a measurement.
{"formula": "CsNaB2Cl8", "space_group": "P-3", "property": "effective masses", "method": {"name": "r²SCAN+rVV10 without spin–orbit coupling or phonons, as the bare bands' conductivity masses, averaged over each edge's carriers at 300 K", "program": "The DFT code and BoltzTraP2 26.3.1", "known_error": "We have no test on bands as narrow as its holes', whose masses depend strongly on the functional, and whose real carriers often hop as small polarons, while in our tests the electrons' masses of 12 semiconductors were 8% off HSE06's."}, "notes": ["A carrier's mass is the harmonic mean over directions.", "The distance to the next band is the least at one k-point, among the states within 0.1 eV of the edge.", "Spin–orbit coupling splits a degenerate valence top, and can make the holes' density-of-states mass lighter.", "Coordinates of k are in the reciprocal axes of the conventional cell.", "The remaining notes are on the crystal's structure and ground state.", "The gap of a halide in r²SCAN+rVV10 is typically 25 to 35% too narrow, by our tests."], "caution": "Some of these results are doubtful; see the notes after them.", "values": {"electron_mass_mₑ": 1.5, "electron_masses_by_direction_mₑ": {"in the ab plane": 1.6, "along c": 1.5}, "electron_density_of_states_mass_mₑ": 4.0, "effective_density_of_conduction_states_at_300_K_per_cm3": 2e+20, "conduction_bottom_at": "near k = (0.6, −0.23, 0.4)", "distance_to_the_next_conduction_band_eV": 0.0, "hole_mass_mₑ": 5.6, "hole_masses_by_direction_mₑ": {"in the ab plane": 6.2, "along c": 4.5}, "hole_density_of_states_mass_mₑ": 7.4, "effective_density_of_valence_states_at_300_K_per_cm3": 5.1e+20, "valence_top_at": "Γ", "distance_to_the_next_valence_band_eV": 0.0}, "structure": {"cell": {"a": 6.093, "c": 9.121}, "sites": [["Cs", "1a", 0, 0, 0], ["Na", "1b", 0, 0, 0.5], ["B", "2d", "1/3", "2/3", 0.2489], ["Cl", "2d", "1/3", "2/3", 0.0454], ["Cl", "6g", 0.0343, 0.3876, 0.315]], "relaxed_in": "r²SCAN+rVV10", "starting_structure": "a calculated one from the Alexandria database"}, "ground_state": {"method": "r²SCAN+rVV10", "program": "dft", "energy_above_hull_meV_per_atom": 2, "magnetic_order": "none"}, "notes_on_the_results": {"notes": ["Two bands meet at the valence top, to within 5 meV.", "HSE06 puts the conduction bottom at Γ, so the electrons' masses may differ from these."]}, "run_times": {"this_property": ["r²SCAN+rVV10 single point with band energies, 6 runs (12 atoms, 36 k-points): from 6 s (bands at 38 k-points) to 18 s (bands at 320 k-points) on 16 vCPUs, summing to 67 s.", "r²SCAN+rVV10 single point with band energies (12 atoms, 36 k-points, bands at 1 k-point): 6 s on 4 vCPUs (Intel Xeon).", "BoltzTraP2, band interpolation and Boltzmann transport (12 atoms, 10 bands, 569 irreducible k-points): 21 s on 4 vCPUs (Intel Xeon).", "Together these used 20 vCPU-minutes."]}}